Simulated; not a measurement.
{"reaction": "WF5(OMe) → WF5 + OMe", "what": "Loss of OMe from pentafluoro(methoxo)tungsten as a radical, in the gas", "ligands": {"OMe": "methoxo"}, "about": "Each species is calculated as one uncharged molecule in vacuum, in its lowest form found, whatever its form in a real solid, liquid or vapour. Molecules are chosen to fill series, and some have never been made.", "series": ["Loss of X from WF5X as a radical, in the gas", "Loss of OMe from W(OMe)Z5 as a radical, in the gas"], "method": {"program": "The DFT code, in Gaussian basis sets, with all electrons and scalar relativity (X2C).", "structures": "Shapes, conformers and spins were searched with the learned potential OrbMol-v2. The lowest few of each spin were then relaxed in PBE0-D3(BJ), which also gave the harmonic vibrations. That used x2c-TZVPPall on C and H, and the energies' basis on other atoms.", "energies": "Single points on those structures, each with a search for lower electronic states, in x2c-TZVPPall (quadruple zeta from K on) with added diffuse functions, and with no counterpoise correction. Open shells are unrestricted, and so is a singlet where that lowers it. Each species has the spin that is lowest in ωB97M-V, which is the main method. ωB97M(2) is a double hybrid. Its second-order term can fail badly for a partly filled d shell, above all in the first row.", "CCSD(T)": "On restricted Hartree–Fock orbitals, in x2c-TZVPPall, plus MP2's change on going to x2c-QZVPPall with added diffuse functions. Hf to Hg instead have cc-pwCVTZ-PP and cc-pwCVQZ-PP, with core potentials. The valence is correlated, with any shells just under it, and the rest is frozen. It isn't extrapolated to a complete basis.", "thermal_terms": "An ideal gas at 1 bar, of rigid rotors with PBE0-D3(BJ)'s unscaled harmonic vibrations. The entropy of modes under about 100 cm⁻¹ is damped by Grimme's formula. Only one conformer counts, so entropies and free energies of floppy molecules are rough. All the methods share these terms, and the spin–orbit shift.", "charges_and_bond_orders": "Intrinsic charges and spin populations come from the DFT code's own form of intrinsic atomic orbitals, and bond orders are Wiberg–Mayer indices in similar orbitals.", "spin_orbit_coupling": "Its shift is that of self-consistent two-component PBE0, in a triple-zeta basis with spin–orbit core potentials on heavy atoms. A light degenerate radical has its first-order lowering instead, and a free F, Cl or Br atom has its hydride's shift plus that lowering (an atom's from the DFT code's built-in PBE atom)."}, "check_against_measurements": "This reaction counts as unchecked, as the check had too few cases like it. On 30 measured transition metals' bond enthalpies (nearly all to F, Cl or methyl, and none of them to Zr or Hf), ωB97M-V is off by a mean of 18 kJ/mol (4.8%), and passes the marks that were set beforehand.", "check_of_the_search": "Of 139 random reactions that were searched again, with 2.5 times the effort and other random starts, 0 of 263 species and 2 of 32 saddles came out over 4 kJ/mol lower. The largest fall in a barrier was 41 kJ/mol (13%). The reaction enthalpies moved by a mean of 0.1 kJ/mol (0.04%). That leaves out 1 whose repeat hadn't ended.", "doubts": ["Some of these results are doubtful; see the notes after them."], "products_less_reactants": {"enthalpy_at_298_K_kJ_per_mol": {"ωB97M-V": 358.6, "PBE0-D3(BJ)": 364.4, "r²SCAN-D4": 392.4, "ωB97M(2)": 383.7, "CCSD(T)": 389.3}, "agreement": "The 5 values agree on its sign. They span 34 kJ/mol, or 9% of ωB97M-V's.", "its_parts_kJ_per_mol": {"ωB97M-V electronic energy": 382.8, "spin–orbit shift": -8.8, "PBE0-D3(BJ) zero-point energy": -19.1, "heating to 298 K": 3.8}, "PBE0-D3(BJ)_entropy_at_298_K_J_per_mol_K": 184, "ωB97M-V_Gibbs_energy_at_1_bar_kJ_per_mol": {"298 K": 304, "500 K": 266, "700 K": 228}, "D3(BJ)_dispersion's_part_of_PBE0's_value_kJ_per_mol": 8.3}, "the_broken_bond_in_PBE0-D3(BJ)": {"ligand": "OMe", "distances_Å": {"W–O": 1.81}, "bond_order": 1.12, "relaxed_force_constant_N_per_m": 511, "ligand's_intrinsic_charge_e": -0.14, "ligand's_Bader_charge_e": -0.38, "electronic_energy_to_part_the_unrelaxed_fragments_kJ_per_mol": 495, "their_relaxation_afterwards_kJ_per_mol": {"the rest": -100, "the ligand": -6}}, "ceilings_on_the_rate": {"method": "A rough ceiling, as no path was searched: the equilibrium constant, times the rate at which the two products would rejoin if every collision of hard spheres 5 Å across did so, and at most kT/h. A barrier to rejoining, a change of spin or the need to line up makes the real rate lower, perhaps by powers of ten. It's the forward rate alone, in the high-pressure limit, so a small molecule at a reactor's pressure can be far slower, and a surface far faster. The rates aren't checked against measurements, and an error of 10 kJ/mol changes one 8-fold at 300 °C. The methods share their entropies, whose error can be tenfold too, and isn't in the spread.", "200 °C": {"log10_of_the_rate_per_s": {"ωB97M-V": -20.0, "PBE0-D3(BJ)": -20.7, "r²SCAN-D4": -23.8, "ωB97M(2)": -22.8, "CCSD(T)": -23.4}, "spread_across_methods_in_powers_of_ten": 3.7, "in_ωB97M-V": {"set_by": "the products' parting", "ΔH_kJ_per_mol": 358, "log10_of_the_prefactor_of_exp(−ΔH/RT)_per_s": 19.5}}, "300 °C": {"log10_of_the_rate_per_s": {"ωB97M-V": -13.1, "PBE0-D3(BJ)": -13.7, "r²SCAN-D4": -16.2, "ωB97M(2)": -15.4, "CCSD(T)": -15.9}, "spread_across_methods_in_powers_of_ten": 3.1, "in_ωB97M-V": {"set_by": "the products' parting", "ΔH_kJ_per_mol": 357, "log10_of_the_prefactor_of_exp(−ΔH/RT)_per_s": 19.4}}, "400 °C": {"log10_of_the_rate_per_s": {"ωB97M-V": -8.3, "PBE0-D3(BJ)": -8.8, "r²SCAN-D4": -10.9, "ωB97M(2)": -10.3, "CCSD(T)": -10.7}, "spread_across_methods_in_powers_of_ten": 2.6, "in_ωB97M-V": {"set_by": "the products' parting", "ΔH_kJ_per_mol": 356, "log10_of_the_prefactor_of_exp(−ΔH/RT)_per_s": 19.3}}}, "species": [{"species": "WF5(OMe)", "name": "pentafluoro(methoxo)tungsten", "formula": "CH3F5OW", "spin": "singlet", "starts_relaxed": {"by the learned potential": 24, "by DFT, until clearly higher": 2}, "in_PBE0-D3(BJ)": {"bonds_to_the_centre": [{"ligand": "F", "count": 4, "distances_Å": {"W–F": 1.842}, "bond_order": 0.79, "relaxed_force_constant_N_per_m": 483, "ligand's_intrinsic_charge_e": -0.44}, {"ligand": "F", "count": 1, "distances_Å": {"W–F": 1.857}, "bond_order": 0.76, "relaxed_force_constant_N_per_m": 431, "ligand's_intrinsic_charge_e": -0.46}, {"ligand": "OMe", "count": 1, "distances_Å": {"W–O": 1.81}, "bond_order": 1.12, "relaxed_force_constant_N_per_m": 511, "ligand's_intrinsic_charge_e": -0.14}], "angles_degrees": {"F–W–F": [86, 87, 88, 89, 91, 93, 174, 178], "F–W–O": [87, 92, 93, 95, 172]}, "centre's_charge_e": {"intrinsic": 2.38, "Bader": 3.49}, "dipole_moment_D": 4.63, "highest_filled_level_eV": -10.38, "orbital_gap_eV": 6.75, "zero_point_energy_kJ_per_mol": 142.5, "entropy_at_298_K_J_per_mol_K": 423, "strongest_harmonic_infrared_bands_[cm⁻¹,km/mol]": [[578, 53], [666, 146], [689, 506], [740, 104], [1204, 341]], "atoms_Å": "W 0.000 0.000 0.000; F 0.322 0.225 -1.799; F -1.829 -0.052 -0.248; F -0.382 -0.219 1.804; F -0.003 -1.829 -0.269; F -0.145 1.835 0.155; C 2.767 -0.142 1.420; O 1.747 -0.001 0.472; H 3.319 -1.059 1.212; H 3.435 0.717 1.351; H 2.319 -0.191 2.415"}}, {"species": "WF5", "name": "tungsten pentafluoride", "formula": "F5W", "spin": "doublet", "⟨S²⟩_in_ωB97M-V": 0.752, "starts_relaxed": {"by the learned potential": 16, "by DFT, until clearly higher": 5}, "in_PBE0-D3(BJ)": {"bonds_to_the_centre": [{"ligand": "F", "count": 2, "distances_Å": {"W–F": 1.826}, "bond_order": 0.88, "relaxed_force_constant_N_per_m": 272, "ligand's_intrinsic_charge_e": -0.42}, {"ligand": "F", "count": 2, "distances_Å": {"W–F": 1.882}, "bond_order": 0.73, "relaxed_force_constant_N_per_m": 450, "ligand's_intrinsic_charge_e": -0.5}, {"ligand": "F", "count": 1, "distances_Å": {"W–F": 1.805}, "bond_order": 0.89, "relaxed_force_constant_N_per_m": 545, "ligand's_intrinsic_charge_e": -0.4}], "angles_degrees": {"F–W–F": [90, 109, 125, 126, 179]}, "centre's_charge_e": {"intrinsic": 2.25, "Bader": 3.08}, "centre's_intrinsic_spin_population": 0.84, "dipole_moment_D": 0.73, "highest_filled_level_eV": -6.92, "orbital_gap_eV": 3.11, "zero_point_energy_kJ_per_mol": 27.9, "entropy_at_298_K_J_per_mol_K": 373, "strongest_harmonic_infrared_bands_[cm⁻¹,km/mol]": [[194, 22], [647, 177], [663, 285], [748, 157], [760, 21]], "atoms_Å": "W 0.000 0.000 0.000; F -0.777 -0.632 -1.526; F -0.736 -1.440 0.963; F 1.660 -0.736 0.181; F 0.746 1.425 -0.978; F -0.762 1.170 1.144"}}, {"species": "OMe", "name": "methoxyl radical", "formula": "CH3O", "smiles": "C[O]", "spin": "doublet", "⟨S²⟩_in_ωB97M-V": 0.754}], "notes_on_the_results": {"doubts": ["ωB97M-V's reaction energy is 31 kJ/mol below CCSD(T)'s 413 (both electronic), so the main value is unsure."]}, "run_times": ["search over shapes, conformers and spins, with the learned potential OrbMol-v2, 3 runs (5 to 11 atoms): 16 to 40 s each on 4 vCPUs (AMD EPYC, Intel Xeon).", "PBE0-D3(BJ) relaxations and vibrations, in the DFT code (11 atoms): 371 s on 8 vCPUs (AMD EPYC).", "single points in four functionals, with PBE0's charges and bond orders, in the DFT code (11 atoms): 111 s on 8 vCPUs (AMD EPYC).", "PBE0-D3(BJ) relaxations and vibrations, in the DFT code, 2 runs (5 to 6 atoms): 26 to 1,628 s each on 4 vCPUs (AMD EPYC).", "single points in four functionals, with PBE0's charges and bond orders, in the DFT code, 2 runs (5 to 6 atoms): 17 to 118 s each on 4 vCPUs (AMD EPYC).", "PBE0 single points without and with spin–orbit coupling, in the DFT code, 3 runs (5 to 11 atoms): 7 to 35 s each on 4 vCPUs (AMD EPYC).", "CCSD(T) in a triple-zeta basis, and MP2 in a quadruple-zeta one, in the DFT code, 2 runs (6 to 11 atoms): 270 to 285 s each on 16 vCPUs (AMD EPYC).", "CCSD(T) in a triple-zeta basis, and MP2 in a quadruple-zeta one, in the DFT code (5 atoms): 16 s on 4 vCPUs (AMD EPYC).", "PBE0-D3(BJ) single points of the two unrelaxed fragments, in the DFT code (6 atoms): 26 s on 4 vCPUs (AMD EPYC)."]}